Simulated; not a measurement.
{"formula": "TlGd2CuS4", "space_group": "Cmcm", "property": "relaxed structure and formation energy", "method": {"name": "r²SCAN", "program": "our DFT code", "known_error": "On compounds other than oxides and halides in our tests, it missed measured formation enthalpies by 0.06 eV per atom and volumes by 1.6% on average. Its competing phases and elements may have used any of our builds. Put on one zero, their energies agreed within 0.13 meV per atom in nine of ten, but about one magnetic run in fifty ended in another state."}, "notes": ["A learned potential took the relaxation's first steps, and DFT finished it. No distortion of lower symmetry was looked for, except any that an order of spins or orbitals brings, so the crystal may be unstable against one.", "The values with spin–orbit coupling rest on a further run, with no atom moved and the spins started along c. All the others leave it out. In our tests on six compounds, our DFT code and VASP differed by 0.01 eV per atom on average in the coupling's effect on the formation energy.", "The hull is built from a list of measured and predicted phases of these elements, in the same method. Most of those were relaxed by a learned potential and then loosely by DFT, which in a few left the potential's cell as it was.", "In our tests the cohesive energies of 22 transition metals missed by 0.4 eV per atom on average, and a compound carries its elements' errors in proportion.", "Without spin–orbit coupling, which lowers free atoms of Tl, Pb, Bi and Po, the cohesive energy is too high.", "A label such as S1 counts that element's sites, in the structure's order.", "Our list of phases has no other structure of this formula, so none was compared.", "r²SCAN can choose the wrong magnetic order, or give one to a crystal that really has none."], "caution": "Some of these results are doubtful; see the notes after them.", "values": {"formation_energy_eV_per_atom": -1.658, "energy_above_hull_meV_per_atom": 0, "cohesive_energy_eV_per_atom": 4.89, "band_gap_eV": 1.1, "gap_is_direct": false, "least_direct_gap_eV": 1.4, "density_g_per_cm3": 6.27, "volume_Å3_per_atom": 23.52, "magnetic_order": "antiferromagnetic", "kind_of_order_is_decided_in_this_method": true, "net_moment_μB_per_formula_unit": 0.0, "formation_energy_with_spin_orbit_eV_per_atom": -1.637, "band_gap_with_spin_orbit_eV": 1.09, "dimensions_of_bonding": 3, "is_polar": false, "nearest_neighbours_Å": {"Cu–S": 2.32, "Gd–S": 2.73, "Tl–S": 3.16}, "neighbours": {"Tl": "8 S (2 at 3.16, 4 at 3.30 and 2 at 3.74 Å) and 3 Cu (2 at 3.70 and 1 at 3.72 Å) [1 more S at 4.39 Å]", "Gd": "6 S at 2.73 to 2.84 Å and 2 Cu at 3.30 Å [GdS₆ octahedron, angles 84 to 95°]", "Cu": "4 S (2 at 2.32 and 2 at 2.36 Å) and 4 Gd at 3.30 Å [CuS₄ tetrahedron, angles 108 to 115°]", "S1": "4 Gd at 2.84 Å and 2 Tl at 3.74 Å", "S2": "2 Cu at 2.36 Å (115° apart), 2 Gd at 2.73 Å and 2 Tl at 3.16 Å", "S3": "1 Cu at 2.32 Å, 3 Gd (2 at 2.74 and 1 at 2.78 Å) and 2 Tl at 3.30 Å"}, "shortest_distances_of_other_pairs_Å": {"Tl–Tl": 3.99, "Gd–Gd": 3.99, "Cu–Cu": 3.99}, "lowest_mixture_of_other_formulas": [{"formula": "GdCuS2", "space_group": "P2_1/c", "share_of_atoms": 0.5, "formation_energy_eV_per_atom": -1.59, "structure_is_from": "the Materials Project"}, {"formula": "TlGdS2", "space_group": "R-3m", "share_of_atoms": 0.5, "formation_energy_eV_per_atom": -1.691, "structure_is_from": "the Materials Project"}], "energy_above_that_mixture_meV_per_atom": -17}, "structure": {"cell": {"a": 3.987, "b": 13.68, "c": 13.801}, "sites": [["Tl", "4c", 0, 0.1059, 0.25], ["Gd", "8f", 0, 0.3658, 0.0619], ["Cu", "4c", 0, 0.834, 0.25], ["S", "4a", 0, 0, 0], ["S", "4c", 0, 0.4266, 0.25], ["S", "8f", 0, 0.2619, 0.6114]], "relaxed_in": "r²SCAN", "before_relaxation": {"source": "a guess, made by putting other elements into another crystal's structure, and relaxing or resizing it with learned potentials", "space_group": "Cmcm", "cell": {"a": 3.989, "b": 13.685, "c": 13.821}, "sites": [["Tl", "4c", 0, 0.107, 0.25], ["Gd", "8f", 0, 0.3658, 0.0619], ["Cu", "4c", 0, 0.8337, 0.25], ["S", "4a", 0, 0, 0], ["S", "4c", 0, 0.4258, 0.25], ["S", "8f", 0, 0.2626, 0.6112]]}}, "notes_on_the_results": {"notes": ["Through its 8 S, Tl shares faces with 2 Tl, edges with 10 Gd and 3 Cu, and corners with 2 Tl, 4 Gd and 2 Cu. Through its 6 S, Gd shares edges with 5 Tl, 5 Gd and 2 Cu, and corners with 2 Tl, 3 Gd (Gd–S–Gd 145 to 180°) and 1 Cu. Through its 4 S, Cu shares edges with 3 Tl and 4 Gd, and corners with 2 Tl, 2 Gd and 2 Cu (Cu–S–Cu 115°).", "The formation energy is relative to hcp Tl, ferromagnetic hcp Gd, fcc Cu and orthorhombic S₈.", "The relaxed crystal is itself among the listed phases, one built by analogy with a form of TlY₂CuS₄.", "The band gap is indirect, from Γ to the zone-boundary point k = (0, 1, 0). The least direct gap lies at the zone-boundary point k = (0, 1, 0). Here k is in the reciprocal axes of the conventional cell.", "Without spin–orbit coupling, a narrow gap in r²SCAN of a compound of Sb, Te, Hg or Tl can be too wide as well as too narrow."]}, "run_times": {"relaxation_and_ground_state": ["The learned potential PET-OMat, first guess at the structure, which DFT may not use (16 atoms): 10 s on 4 vCPUs (AMD EPYC).", "Our DFT code, r²SCAN single point, 7 runs (16 atoms, spin-polarised): from 23 s to 39 s (both of those: 40 k-points, light settings) on 4 vCPUs (Intel Xeon), summing to 3.5 min.", "Our DFT code, r²SCAN single point, 9 runs (spin-polarised): from 10 s (32 atoms, 20 k-points, light settings) to 29 s (32 atoms, 24 k-points, light settings) on 16 vCPUs, summing to 2.8 min.", "Our DFT code, r²SCAN relaxation, 4 runs (16 atoms, spin-polarised): from 19 s to 45 s (both of those: 96 k-points, 2 steps) on 16 vCPUs, summing to 1.8 min.", "Our DFT code, r²SCAN single point with band energies, 3 runs (16 atoms, 96 k-points, spin-polarised): from 23 s (bands at 10 k-points) to 72 s (bands at 82 k-points) on 16 vCPUs, summing to 2.2 min.", "Our DFT code, r²SCAN single point with band energies (16 atoms, 20 k-points, bands at 10 k-points, spin-polarised): 41 s on 4 vCPUs (Intel Xeon).", "Our DFT code, r²SCAN+SOC single point with band energies (16 atoms, 20 k-points, bands at 10 k-points): 21 s on 16 vCPUs (AMD EPYC).", "Together these used 2.2 vCPU-hours."]}}